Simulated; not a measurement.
{"formula": "ZrMnSi2", "space_group": "Immm", "property": "Bader charges", "method": {"name": "r²SCAN, with Bader's analysis of the density", "program": "our DFT code", "known_error": "In our tests on over 100 crystals, our DFT code's and VASP's mean charges of an element differed by 0.01 e in the median, and by about 0.3 e at most, in perchlorates, where our DFT code's match a calculation with all the electrons."}, "notes": ["Sites are numbered by element in the order of the structure's list, and are given only where an element's atoms differ by 0.05 e or more.", "A Bader charge is not an oxidation state: in a salt it's usually smaller, and in an alloy it also counts how the atoms share the space.", "Our own script averages the atoms' charges, and gives any maximum of the density on a bond between two like atoms of a non-metal or metalloid to those atoms.", "Electrons between the atoms, as in an electride, count as an atom's unless the density has a maximum there.", "The remaining notes are on the crystal's structure and ground state.", "r²SCAN can give a metal moments that are too large, or that the real one lacks, and can choose the wrong order."], "structure": {"cell": {"a": 5.163, "b": 7.913, "c": 17.412}, "sites": [["Zr", "4i", 0, 0, 0.1408], ["Zr", "8l", 0, 0.2571, 0.4055], ["Mn", "4g", 0, 0.2518, 0], ["Mn", "8k", 0.25, 0.25, 0.25], ["Si", "4e", 0.2593, 0, 0], ["Si", "4f", 0.2601, 0.5, 0], ["Si", "4i", 0, 0, 0.2977], ["Si", "4j", 0.5, 0, 0.2117], ["Si", "8l", 0, 0.3518, 0.1384]], "relaxed_in": "r²SCAN", "starting_structure": "a measured one from the Crystallography Open Database"}, "values": {"mean_charges_e": {"Zr": 1.47, "Mn": 0.06, "Si": -0.76}, "charges_of_unlike_sites_e": {"Si1": -1.19, "Si2": -0.6, "Si3": -0.66, "Si4": -0.86, "Si5": -0.64}, "mean_basin_volumes_Å3": {"Zr": 13.6, "Mn": 11.9, "Si": 16.9}}, "ground_state": {"method": "r²SCAN", "program": "our DFT code", "energy_above_hull_meV_per_atom": 8, "magnetic_order": "antiferromagnetic"}, "run_times": {"this_property": ["Our DFT code, r²SCAN single point with Bader charges (48 atoms, 140 k-points, spin-polarised): 1.9 min on 16 vCPUs (AMD EPYC)."]}}